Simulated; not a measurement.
{"formula": "BaPdAl4", "space_group": "Cmcm", "property": "optical response and colour of a metal", "method": {"name": "r²SCAN", "program": "dft", "known_error": "In our tests on 21 metals, its reflectance near 633 nm missed the measured one by 4 percentage points in the median, but by 19 to 28 in copper, TiN and AuAl₂, and in an earlier test by 38 in VN."}, "notes": ["The spectrum is that of independent particles, without local fields or spin–orbit coupling. The free electrons' damping isn't calculated, but taken as 0.1 eV. The transitions between bands are smeared by 0.1 eV, and their lifetimes, which would smooth peaks and dips, are left out.", "A reflectance is a flat surface's at normal incidence, and the colour is that of its mirror reflection in daylight. They and ε are means over polarisations. The film is free-standing and has that mean ε, and the sunlight is AM1.5G. The sphere is far smaller than the wavelength, and a value for a range is a mean over photon energy.", "The lowest plasmon is taken as the first energy at which ε₁ rises through zero with an ε₂ under 2, or under 5 if that zero is sharp. The strongest peak of energy loss can lie far higher. Over 8 eV ε₁ often grazes zero, so the plasmon can be many eV wide, and another zero could have counted. Its energy hasn't been tested against measurement."], "structure": {"cell": {"a": 4.365, "b": 16.808, "c": 6.959}, "sites": [["Ba", "4c", 0, 0.3838, 0.25], ["Pd", "4c", 0, 0.7221, 0.25], ["Al", "4a", 0, 0, 0], ["Al", "4c", 0, 0.5769, 0.25], ["Al", "8f", 0, 0.1923, 0.058]], "relaxed_in": "r²SCAN", "starting_structure": "a guess, made by putting other elements into a known structure and scaling its cell"}, "values": {"unscreened_plasma_energy_of_free_electrons_eV": 4.39, "least_unscreened_plasma_energy_over_polarisations_eV": 3.04, "polarisation_of_plasmon_and_onset": "along a", "lowest_plasmon_eV": 12.35, "interband_onset_eV": null, "reflectance_percent": {"450 nm": 61, "550 nm": 63, "633 nm": 64, "650 nm": 64}, "permittivity_at_633_nm": {"ε1": -7.7, "ε2": 22}, "interband_ε2": {"0.5 eV": 81, "0.75 eV": 63, "1 eV": 42, "1.25 eV": 34, "1.5 eV": 27, "2 eV": 21, "3 eV": 11, "5 eV": 5.5}, "plasmonic_quality_−ε1/ε2_at_633_nm": 0.35, "colour_CIELAB": {"L*": 83, "a*": 0, "b*": 1, "C*": 1}, "sunlight_absorbed_by_an_opaque_piece_percent": 33, "daylight_through_a_10_nm_film_percent": 21, "width_of_hyperbolic_range_eV": 0.0, "absorption_of_a_small_sphere_in_water_um2_per_um3": {"400 to 700 nm": 16, "700 to 1350 nm": 4.2}, "mean_interband_ε2_from_800_to_2500_nm": 47}, "ground_state": {"method": "r²SCAN", "program": "dft", "energy_above_hull_meV_per_atom": 138, "magnetic_order": "none"}, "notes_on_the_results": {"notes": ["The free electrons' plasma energy is 4.39 eV (5.8 along a, 3.0 along b and 3.9 along c). The plasmon is given for light polarised along a, where the crystal conducts best. With the transitions between bands, the lowest plasmon lies at 12.35 eV, where that polarisation's ε₁ rises through zero and ε₂, with the free electrons' part, is 0.66.", "For light polarised along a, the ε₂ of the transitions between bands is already over 1 at 0.3 eV, the lowest energy that is looked at, so no onset is given. A clear window, in which it stays under 1 just above the plasmon, is looked for only where the plasmon lies under 5 eV.", "At 633 nm, depending on the polarisation, it reflects 66% along a, 60% along b and 64% along c, a contrast of 6 points.", "The absorption of a small sphere of it in water has no strong, clear peak between 0.5 and 5 eV, but rises to 98 μm² per μm³ by 5 eV. The sphere's plasmon needs ε₁ near −3.5 and a small ε₂.", "From 0.31 eV to 0.61 eV, ε₁ is negative for one polarisation and positive for another. But to count as hyperbolic it has to be larger in size than ε₂ in both, and no such range is 0.05 eV wide. Within that stretch it comes nearest at 0.40 eV, where ε is −151 + 124i along a, 23 + 100i along b and −32 + 96i along c."]}, "run_times": {"this_property": ["r²SCAN single point with independent-particle optics (12 atoms, 240 k-points, 120-point k-mesh for the optics, 135 bands, k·p interpolation between the k-points): 2.9 min on 4 vCPUs (Intel Xeon)."]}}